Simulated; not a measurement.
{"formula": "CsRbSiS3", "space_group": "C2/m", "property": "band gap", "method": {"name": "HSE06, without phonons or spin–orbit coupling, but for the values that name the coupling", "program": "dft", "known_error": "In our tests on 150 semiconductors to which it gave 1 to 4 eV, HSE06 missed the measured gap by 0.3 eV on average, and was up to about 1 eV too narrow in ionic ones."}, "notes": ["Coordinates of k are in the reciprocal axes of the conventional cell."], "structure": {"cell": {"a": 13.468, "b": 6.971, "c": 9.78, "beta": 126.68}, "sites": [["Cs", "4i", 0.2013, 0, 0.815], ["Rb", "4i", 0.4213, 0, 0.6439], ["Si", "4i", 0.1171, 0, 0.1807], ["S", "4g", 0, 0.2315, 0], ["S", "4i", 0.1148, 0, 0.3903], ["S", "4i", 0.2912, 0, 0.2336]], "relaxed_in": "r²SCAN+rVV10", "starting_structure": "a calculated one, made by putting other elements into a structure from the Materials Project or the Crystallography Open Database and relaxing it with the learned potential PET-OMat"}, "values": {"band_gap_eV": 3.99, "gap_type": "indirect, but nearly direct", "valence_top_at": "Γ", "conduction_bottom_at": "zone-boundary point k = (1, 0, −0.5)", "least_direct_gap_eV": 4.02, "least_direct_gap_at": "zone-boundary point k = (1, 0, −0.5)", "band_gap_with_spin_orbit_eV": 3.99}, "ground_state": {"method": "r²SCAN+rVV10", "program": "dft", "energy_above_hull_meV_per_atom": 0, "band_gap_eV": 3.31, "magnetic_order": "none"}, "notes_on_the_results": {"notes": ["Spin–orbit coupling doesn't change the gap in r²SCAN on this structure, and so is taken not to change HSE06's."]}, "run_times": {"this_property": ["HSE06 single point with band energies (12 atoms, 18 k-points, bands at 5 k-points): 8 s on 16 vCPUs (AMD EPYC).", "r²SCAN single point, 2 runs (12 atoms): 6 s (36 k-points) and 22 s (108 k-points) on 4 vCPUs.", "r²SCAN single point with band energies (12 atoms, 36 k-points, bands at 63 k-points): 6 s on 16 vCPUs (Intel Xeon).", "r²SCAN single point with band energies (12 atoms, 36 k-points, bands at 21 k-points): 9 s on 4 vCPUs (AMD EPYC).", "r²SCAN+SOC single point with band energies (12 atoms, 36 k-points, with a search for the band edges over many further k-points): 11 s on 16 vCPUs (AMD EPYC).", "Together these used 9.1 vCPU-minutes.", "Of these, the runs added for a study of the band edges with spin–orbit coupling (methods run: r²SCAN, r²SCAN+SOC) used 7.0 vCPU-minutes.", "A calculation may also rest on runs that weren't added for it."]}}